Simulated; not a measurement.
{"title": "Selective deposition: a molecule's loss from a full layer of BuSH [butanethiol] on bare Mo(110), by H₂O [water]", "notation": "A star marks what is bound to the surface. Where an atom or a bond is called the face's, it may be the layer's.", "scope": "Only a few sorts of loss were searched, and “the by-product” is whatever leaves the layer. The co-reactant has to react within the layer. Any that splits elsewhere on the metal and diffuses in is left out. No other isomer of what leaves was searched.", "series": [{"series": "Selective deposition: a molecule's loss from a layer of BuSH [butanethiol] on each surface, by H₂O [water]", "what_changes": "the surface"}, {"series": "Selective deposition: a molecule's loss from a layer of each inhibitor on bare Mo(110), by H₂O [water]", "what_changes": "the inhibitor"}, {"series": "Selective deposition: a molecule's loss from a layer of BuSH [butanethiol] on bare Mo(110), by each co-reactant", "what_changes": "the co-reactant"}], "method": {"slab": "The slab was cut from the bulk crystal, with 4 atomic layers. The lowest 2 are held at the bulk's places. Its pattern was then repeated in a wider cell. It carries a layer of C₄H₉S from BuSH, held by S–Mo bonds (BuSH → C₄H₉S* + ½ H₂), with 9 in the cell, or 5.9 per nm². Learned potentials proposed that packing, and it's full by our own criterion. For each sort of loss up to three molecules were tried, from the half that the potential finds better held (or the nearest pairs, for a disulfide), and the easiest is given. A weaker one may go sooner, and the last ones later. For this record DFT relaxed all but the 44 held atoms of the slab's 214 (Mo₈₈C₃₆H₈₁S₉), in a periodic cell of 12.96 by 13.34 Å at 117° (1.54 nm²) that is 30 Å high.", "dft": "Plane-wave PAW DFT, with a cutoff of 540 eV (around which the plane waves fade out), a 2×2 mesh of k-points shifted from Γ by 0.5 and 0.5 of a step, Gaussian smearing of 0.2 eV and a dipole correction. Each gas is one molecule in a box, at the same cutoff. Structures were converged on r²SCAN+rVV10's own forces, to 0.03 eV/Å unless a doubt says otherwise, by our optimiser, in which a learned potential only chooses the next point. Each energy is then a single point with a search for lower electronic states, magnetic ones included. The values in optB88-vdW, rev-vdW-DF2 and RPBE are such single points on r²SCAN+rVV10's structures, and not those methods' own minima or saddles. RPBE has no dispersion term, so can put a state that dispersion binds, as it does a large adsorbed molecule, far too high.", "search_for_poses": "The bound state is the lowest unreacted one that the searches for reactions met, so only places near the reacting sites were tried.", "search_for_reactions": "The sorts of reaction were chosen by rule, from the molecule's groups and the face's sites. Each was searched with the potential PET-MAD (PET-MAD-S 1.6, learned from r²SCAN without spin), with D3(BJ) added, from many docked starts at a few sites of each kind, by climbing from half-made bonds and by driving them. DFT followed the likeliest paths of the likeliest sorts, going by their tops and by how firmly their products are held. A product is its own path's, and a lower one may lie at another site. A saddle has a negative curvature in DFT, and was followed down on both sides. No barrier was searched for between the gas, the bound state and a path's own start. A lower path, or another reaction altogether, may exist.", "warnings": "The optimiser's points go through the program's interface for dynamics, which can warn of a trajectory's energy whenever the search jumps to an unrelated structure. A real change of electronic state at a given structure shows against its single point, and is then listed as a doubt.", "states": "All of these are r²SCAN+rVV10's, unless a key names another method. An atom's number is its place in the cell, and a bonded neighbour is any atom within about 1.3 times the sum of the covalent radii, which at a saddle can be a mere contact. Energies count from the surface before the step, with any arriving gas far away. An imaginary wavenumber is from DFT's curvature along a direction that the optimiser's model gave, so its size is a lower limit. Where a molecule has no bound empty level, its LUMO is a state of its box. The dipole is the whole cell's, and is positive where its positive end is on top. Lists of vibrations hold the other atoms still, and so can give a smaller imaginary one. Positions are those of the molecule and the atoms that hold it, with the vacuum along +z."}, "known_errors": ["This method's transition states missed our check against measurements: r²SCAN+rVV10 put 18 of 19, mostly of small molecules on silicon and metals, lower against the gas than experiments do, and was off by 0.38 eV on average (76% of their mean size, or 3.7 decades in a rate at 250 °C), and rev-vdW-DF2 by 0.30 eV (59%). A second check judged r²SCAN+rVV10's mean errors by pass marks that we fixed beforehand. Its measurements are mostly of small molecules, and its desorptions mostly of weakly bound ones, near 200 K. The 55 free-energy barriers to desorption from metals were 22% off, mostly too high, which passes, but is no better than guessing one value for all (rev-vdW-DF2 was 30% off, mostly too low, and misses). Without Au and Ag r²SCAN+rVV10's error is 32%, which would miss. The 31 on bare oxides and graphite were 18% off, which passes (rev-vdW-DF2 was 29% off, and misses). The 20 prefactors of desorption were 1.5 decades off, mostly too high, which only just passes, but is no better than guessing one value for all. The 16 free-energy barriers to a first reaction on metals were 26% off, mostly too low, which misses (rev-vdW-DF2 was 26% off, mostly too low, and misses). The 14 free-energy barriers to a layer's decomposition on metals were 51% off, mostly too high, which misses, and is no better than guessing one value for all (rev-vdW-DF2 was 50% off, and misses). The worst was four times too high, in a perfect layer that left its fragments no free site, and 3 more layers gave no value. The 10 chances that a precursor reacts at a collision were 4.2 decades off, too high in 8, which misses, and is no better than guessing one value for all (rev-vdW-DF2 was 4.0 decades off, too high in 8, and misses). About half of those references are our estimates from the dose that saturates a face, whereas the calculation is for its best site. The 12 chances that H₂ or CH₄ reacts at a collision with a metal were 1.6 decades off, too high in 12, which passes (rev-vdW-DF2 was 1.0 decades off, too high in 10, and passes). The 43 full layers' densities were 27% off, which misses. On metals the outcome was right for 42 of 43 molecules that react on heating, and 18 of 27 that leave whole, which misses. Another 5 of its slowest cases hadn't ended. No rate was checked for a precursor of Mo, Ru or Hf, on a native oxide, or for any precursor on a layer.", "Outside the rates, energies are electronic ones, extrapolated to no smearing, with no zero-point, thermal or entropy terms and no spin–orbit coupling. They hold for this slab and coverage, and the slab's size wasn't varied for this case.", "The layer is one small, perfect patch, and its neighbours' rearranging adds noise to every energy. A molecule beside a gap, a step or an earlier loss may go much sooner. One that has made further bonds to the face or to its neighbours, which this layer leaves out, may go much later.", "These are calculated steps on ideal slabs, and no forecast of whether or where a film grows, even where the methods agree. A rule that we built on such steps called 22 of 50 published cases of selective deposition rightly (44%), where always saying “no selectivity” gets 25."], "doubts": ["Some of these results are doubtful; see the notes after them."], "reactions": [{"sort": "the group's replacement by the co-reactant", "equation": "C₄H₉S* + H₂O → BuSH + OH*", "reacting_bonds": {"where_the_path's_search_began": "at a Mo atom bonded to ten Mo and one S, for the second molecule that was tried", "bonds_to_form": ["H216–S93"], "bonds_to_break": ["O215–H216"], "pairs_that_the_search_drew_together": ["O215–Mo68"], "bonds_free_to_break_or_stay": ["S93–Mo68", "S93–Mo71", "S93–Mo72", "S93–Mo88"]}, "outcome": "One saddle was found on the path.", "doubts": ["Some of these results are doubtful; see the notes after them."], "values": [{"quantity": "energy of the highest saddle, from the reactants apart", "eV": {"r²SCAN+rVV10": 0.5, "optB88-vdW": 0.49, "rev-vdW-DF2": 0.53, "RPBE": 1.44}, "agreement": "The slab's 3 methods with dispersion agree on the sign, and span 0.04 eV, or 8% of r²SCAN+rVV10's value. RPBE, without dispersion, has the same sign as r²SCAN+rVV10."}, {"quantity": "largest rise to a saddle on the path itself", "definition": "The energy of the saddle less that of the adsorbed complex. The path itself starts 0.38 eV above the latter, and no barrier between those two was calculated.", "eV": {"r²SCAN+rVV10": 0.42, "optB88-vdW": 0.29, "rev-vdW-DF2": 0.35, "RPBE": 0.49}, "agreement": "The slab's 3 methods with dispersion span 0.13 eV, or 31% of r²SCAN+rVV10's value."}, {"quantity": "reaction energy with all the products on the surface, from the reactants apart", "eV": {"r²SCAN+rVV10": 0.27, "optB88-vdW": 0.27, "rev-vdW-DF2": 0.34, "RPBE": 1.33}, "agreement": "The slab's 3 methods with dispersion agree on the sign, and span 0.07 eV, or 26% of r²SCAN+rVV10's value. RPBE, without dispersion, has the same sign as r²SCAN+rVV10."}, {"quantity": "reaction energy with the by-product in the gas, from the reactants apart", "eV": {"r²SCAN+rVV10": 1.65, "optB88-vdW": 1.65, "rev-vdW-DF2": 1.54, "RPBE": 0.06}, "agreement": "The slab's 3 methods with dispersion agree on the sign, and span 0.11 eV, or 7% of r²SCAN+rVV10's value. RPBE, without dispersion, has the same sign as r²SCAN+rVV10."}, {"quantity": "desorption energy of the by-product, which includes the surface's relaxation afterwards, with no barrier searched for", "eV": {"r²SCAN+rVV10": 1.38, "optB88-vdW": 1.38, "rev-vdW-DF2": 1.19, "RPBE": -1.27}, "agreement": "The slab's 3 methods with dispersion agree on the sign, and span 0.19 eV, or 14% of r²SCAN+rVV10's value. RPBE, without dispersion, has the opposite sign to r²SCAN+rVV10."}], "states": [{"state": "the path's start", "is": "a minimum", "energy_eV": 0.47, "lengths_Å": {"H216–S93": 1.8, "O215–H216": 1.05, "O215–Mo68": 2.28, "S93–Mo68": 3.05, "S93–Mo71": 2.46, "S93–Mo72": 3.7, "S93–Mo88": 2.46}, "other_bonds_since_the_reactants": "Mo72–O215 formed"}, {"state": "the saddle", "is": "a saddle", "energy_eV": 0.5, "lengths_Å": {"H216–S93": 1.56, "O215–H216": 1.23, "O215–Mo68": 2.23, "S93–Mo68": 3.08, "S93–Mo71": 2.45, "S93–Mo72": 3.67, "S93–Mo88": 2.47}, "angles_deg": {"O215–H216–S93": 141, "Mo68–S93–H216": 60, "Mo71–S93–H216": 101, "Mo72–S93–H216": 51, "Mo88–S93–H216": 116}, "imaginary_wavenumber_per_cm": 756, "bonded_neighbours_Å": {"Mo68": "O215 2.23, 10 Mo at 2.61 to 3.15", "Mo71": "S93 2.45, 10 Mo at 2.63 to 3.15", "Mo72": "O215 2.23, S177 2.53, 10 Mo at 2.70 to 3.19", "Mo88": "S93 2.47, S149 2.65, 10 Mo at 2.69 to 3.23", "S93": "H216 1.56, C92 1.82, Mo71 2.45, Mo88 2.47", "O215": "H217 0.97, H216 1.23, Mo68 2.23, Mo72 2.23", "H216": "O215 1.23, S93 1.56"}, "bader_charges_e": {"Mo68": 0.2, "Mo71": 0.17, "Mo72": 0.39, "Mo88": 0.34, "S93": -0.54, "O215": -1.22, "H216": 0.42}, "work_function_eV": 2.62, "dipole_e_Å": 1.88}, {"state": "the path's end", "is": "a minimum", "energy_eV": 0.27, "lengths_Å": {"H216–S93": 1.36, "O215–H216": 2.19, "O215–Mo68": 2.13, "S93–Mo68": 2.99, "S93–Mo71": 2.42, "S93–Mo72": 3.61, "S93–Mo88": 2.44}, "bonded_neighbours_Å": {"Mo68": "O215 2.13, 10 Mo at 2.57 to 3.14, S93 2.99", "Mo71": "S93 2.42, 10 Mo at 2.62 to 3.19", "Mo72": "O215 2.15, S177 2.50, 10 Mo at 2.67 to 3.20", "Mo88": "S93 2.44, S149 2.65, 10 Mo at 2.70 to 3.23", "S93": "H216 1.36, C92 1.84, Mo71 2.42, Mo88 2.44, Mo68 2.99", "O215": "H217 0.96, Mo68 2.13, Mo72 2.15, Mo69 2.20", "H216": "S93 1.36"}, "bader_charges_e": {"Mo68": 0.22, "Mo71": 0.16, "Mo72": 0.43, "Mo88": 0.32, "S93": -0.24, "O215": -1.25, "H216": -0.05}, "work_function_eV": 2.54, "dipole_e_Å": 1.95, "other_bonds_since_the_reactants": "Mo69–O215 and Mo72–O215 formed"}, {"state": "the surface after the step", "is": "a minimum", "lengths_Å": {"O215–Mo68": 2.1}, "bonded_neighbours_Å": {"Mo68": "O215 2.10, 10 Mo at 2.58 to 3.17", "Mo71": "10 Mo at 2.65 to 3.15, S107 2.86", "Mo72": "O215 2.17, S177 2.52, 10 Mo at 2.70 to 3.19", "Mo88": "S149 2.44, 10 Mo at 2.58 to 3.17", "O215": "H217 0.96, Mo68 2.10, Mo72 2.17, Mo69 2.24"}, "bader_charges_e": {"Mo68": 0.18, "Mo71": 0.05, "Mo72": 0.39, "Mo88": 0.18, "O215": -1.26}, "work_function_eV": 2.58, "dipole_e_Å": 1.92, "other_bonds_since_the_reactants": "Mo69–O215 and Mo72–O215 formed"}, {"state": "the leaving gas", "is": "a molecule of C₄H₁₀S", "lengths_Å": {"H216–S93": 1.34}, "bonded_neighbours_Å": {"S93": "H216 1.34, C92 1.82", "H216": "S93 1.34"}, "bader_charges_e": {"S93": 0.0, "H216": -0.06}, "homo_lumo_gap_eV": {"r²SCAN+rVV10": 5.37}}], "vibrations_at_its_top": {"method": "r²SCAN+rVV10, harmonic, with imaginary wavenumbers written as negative", "moving_atoms": "C4H11OS", "zero_point_energy_less_the_reactants_eV": -0.04, "wavenumbers_per_cm": [3612, 3143, 3093, 3091, 3053, 3044, 3022, 3017, 3006, 2984, 1495, 1488, 1480, 1472, 1466, 1440, 1393, 1370, 1322, 1307, 1289, 1212, 1199, 1108, 1066, 1046, 1025, 948, 912, 898, 784, 764, 730, 714, 575, 509, 420, 412, 378, 285, 269, 247, 223, 201, 150, 146, 134, 124, 89, 70, -763]}, "positions_Å": {"the saddle": "Mo68 4.23 11.33 12.57; Mo71 1.91 13.46 12.61; Mo72 1.53 10.71 12.70; Mo88 4.60 14.05 12.81; C89 4.99 13.27 19.68; C90 4.01 13.92 18.71; C91 4.05 13.31 17.31; C92 3.13 14.04 16.36; S93 3.19 13.30 14.70; H94 4.75 12.22 19.83; H95 6.01 13.33 19.30; H96 4.96 13.77 20.66; H97 4.22 14.99 18.63; H98 2.99 13.84 19.10; H99 5.08 13.33 16.92; H100 3.77 12.25 17.36; H101 3.38 15.09 16.25; H102 2.09 13.99 16.68; O215 3.04 10.70 14.34; H216 3.13 11.76 14.95; H217 3.17 9.83 14.74", "the surface after the step": "Mo68 4.26 11.39 12.60; Mo69 3.82 8.58 12.69; Mo71 1.89 13.46 12.63; Mo72 1.51 10.78 12.71; Mo88 4.54 13.95 12.64; O215 3.18 10.27 14.01; H217 3.19 10.27 14.97"}, "notes_on_the_results": {"doubts": ["The path's start lies 0.47 eV above the reactants apart. No path up to it was converged, so a higher saddle may lie there."]}}], "rates": {"about": "Rates are by transition-state theory, from each named method's energies on r²SCAN+rVV10's structures, with a value for each temperature. The spread is the range of the methods' logarithms. rev-vdW-DF2 and optB88-vdW are close kin, so their agreement shows little. Gases are ideal, with their translation, rigid rotation, symmetry number and spin. Calculated vibrations are r²SCAN+rVV10's harmonic ones, of the whole molecule and of the surface's light atoms that it engages. A small imaginary one counts as real, and any under 50 cm⁻¹ is raised to that. Every site is taken to cover 0.2 nm², to match the calculated one, to ignore its neighbours and to trap each molecule that strikes it while it's empty. Desorption follows from that by detailed balance. “At once” marks a constant over kT/h, about 10¹³ s⁻¹, where this theory fails and no spread is given. A reaction's rate is how fast an unreacted site is converted for good, if that were its only reaction. A layer's group that leaves as a molecule counts as lost only once it's in the gas. The rate includes the wait for a molecule, so it can't exceed the collisions, and methods that all reach that limit may still differ on the barrier. Tunnelling, other conformers and a weakly bound molecule's free gliding are left out, so the spread isn't the whole error. These are single steps on an ideal face, and not rates of growth.", "celsius": [150, 250, 350, 450], "gas_pressure_Pa": 10, "log10_collisions_with_a_site_per_second": [4.8, 4.7, 4.7, 4.7], "reactions": [{"equation": "C₄H₉S* + H₂O → BuSH + OH*", "vibrations": "calculated", "log10_reverse_rate_constant_per_second": {"r²SCAN+rVV10": [11.1, 11.5, 11.8, 12.0], "rev-vdW-DF2": [11.7, 11.9, 12.1, 12.3], "optB88-vdW": [11.2, 11.6, 11.8, 12.0], "spread": [0.6, 0.4, 0.3, 0.3]}, "desorption_of_its_by_product": {"log10_prefactor_per_second_at_250_C": 19.4, "arrhenius_activation_energy_eV_at_250_C": {"r²SCAN+rVV10": 1.28, "rev-vdW-DF2": 1.09, "optB88-vdW": 1.28}, "log10_rate_constant_per_second": {"r²SCAN+rVV10": [4.1, 7.1, 9.0, 10.4], "rev-vdW-DF2": [6.4, 8.9, 10.6, 11.8], "optB88-vdW": [4.1, 7.1, 9.0, 10.4], "spread": [2.3, 1.8, 1.6, 1.4]}}, "log10_chance_that_a_colliding_molecule_reacts_before_it_leaves": {"r²SCAN+rVV10": [-16.6, -13.0, -10.5, -8.8], "rev-vdW-DF2": [-15.2, -11.9, -9.6, -8.1], "optB88-vdW": [-16.5, -13.0, -10.5, -8.8], "spread": [1.4, 1.1, 0.9, 0.7]}, "log10_rate_per_site_per_second": {"r²SCAN+rVV10": [-11.8, -8.2, -5.8, -4.1], "rev-vdW-DF2": [-10.4, -7.1, -4.9, -3.4], "optB88-vdW": [-11.8, -8.2, -5.8, -4.1], "spread": [1.4, 1.1, 0.9, 0.7]}}]}, "notes_on_the_results": {"doubts": ["The layer is crowded, in that its weakest molecule gains 0.7 eV less than a lone one in r²SCAN+rVV10. Any one molecule's loss can relieve that, so a fast loss may only thin the layer.", "No bound state of the whole molecule was found."]}, "run_times": ["r²SCAN+rVV10 relaxation, with the learned potential PET-MAD choosing the steps, 7 runs (202 to 217 atoms): 310 to 770 s each on 16 vCPUs (AMD EPYC, Intel Xeon).", "r²SCAN+rVV10 single point, with a search for lower electronic states, 10 runs (202 to 217 atoms): 1,282 to 2,471 s each on 16 vCPUs (AMD EPYC, Intel Xeon).", "r²SCAN+rVV10 relaxation of a molecule in the DFT code, with the learned potential PET-MAD choosing the steps, 2 runs (3 to 15 atoms): 14 to 27 s each on 8 vCPUs (AMD EPYC).", "r²SCAN+rVV10 single point of a molecule in the DFT code, with a search for lower electronic states, 2 runs (3 to 15 atoms): 15 to 32 s each on 8 vCPUs (AMD EPYC).", "search for the step's paths with the learned potential PET-MAD and D3(BJ) (217 atoms): 8,601 s on 32 vCPUs (AMD EPYC).", "r²SCAN+rVV10 search for saddles and their ends in the DFT code, with the learned potential PET-MAD choosing the steps (217 atoms): 5,183 s on 16 vCPUs (AMD EPYC).", "anneals by molecular dynamics, and relaxations with a learned potential, and not DFT (202 atoms): 77 s on one shared H100.", "rev-vdW-DF2 single point of a molecule in the DFT code, with a search for lower electronic states, 2 runs (3 to 15 atoms): 9 to 28 s each on 8 vCPUs (AMD EPYC).", "optB88-vdW single point of a molecule in the DFT code, with a search for lower electronic states, 2 runs (3 to 15 atoms): 16 to 26 s each on 8 vCPUs (AMD EPYC).", "RPBE single point of a molecule in the DFT code, with a search for lower electronic states, 2 runs (3 to 15 atoms): 6 to 14 s each on 8 vCPUs (AMD EPYC).", "rev-vdW-DF2 single point, with a search for lower electronic states (214 atoms): 1,399 s on 16 vCPUs (Intel Xeon).", "optB88-vdW single point, with a search for lower electronic states (214 atoms): 869 s on 16 vCPUs (AMD EPYC).", "RPBE single point, with a search for lower electronic states (214 atoms): 1,052 s on 16 vCPUs (Intel Xeon).", "rev-vdW-DF2 single points on 4 structures in the DFT code, with a search for lower electronic states (217 atoms): 4,065 s on 16 vCPUs (AMD EPYC).", "optB88-vdW single points on 4 structures in the DFT code, with a search for lower electronic states (217 atoms): 4,213 s on 16 vCPUs (Intel Xeon).", "RPBE single points on 4 structures in the DFT code, with a search for lower electronic states (217 atoms): 5,959 s on 16 vCPUs (Intel Xeon).", "r²SCAN+rVV10 force constants by finite differences in the DFT code, 6 runs (202 to 217 atoms): 790 to 5,602 s each on 16 vCPUs (AMD EPYC, Intel Xeon).", "r²SCAN+rVV10 force constants by finite differences in the DFT code, 2 runs (3 to 15 atoms): 57 to 378 s each on 8 vCPUs (AMD EPYC)."]}